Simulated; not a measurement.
{"formula": "Co7Si", "space_group": "Fm-3m", "property": "relaxed structure and formation energy", "method": {"name": "r²SCAN", "program": "dft", "known_error": "On magnetic metals in our tests, it missed measured formation enthalpies by 0.08 eV per atom and volumes by 2% on average. Its competing phases and elements may have used one too. Put on one zero, their energies agreed within 0.13 meV per atom in nine of ten, but about one magnetic run in fifty ended in another state."}, "notes": ["A learned potential took the relaxation's first steps, and DFT finished it. No distortion of lower symmetry was looked for, except any that an order of spins or orbitals brings, so the crystal may be unstable against one.", "The hull is built from a list of measured and predicted phases of these elements, in the same method. Most of those were relaxed by a learned potential and then loosely by DFT, which in a few left the potential's cell as it was.", "In our tests the cohesive energies of 22 transition metals missed by 0.4 eV per atom on average, and a compound carries its elements' errors in proportion.", "The states at the Fermi level are averaged over about 0.1 eV.", "A label such as Co1 counts that element's sites, in the structure's order.", "The formation energy is relative to ferromagnetic fcc Co (lower in r²SCAN than its usual form) and diamond Si.", "Our list of phases has no other structure of this formula, so none was compared.", "r²SCAN puts the magnetic metals Cr, Fe and Co too low in energy beside many of their compounds, so one that has been made can seem unstable, most of all where that element is among its competing phases. In our tests, the formation energies of CoSb, Co₂P, Zr₂Co, HfCo₂, FeGe, FeSi and Cr₃Si lay about 0.1 to 0.2 eV per atom above measured ones, but those of Pt's alloys with Cr or Fe (CrPt₃, FePt, FePt₃ and Fe₃Pt) lay about as far below.", "r²SCAN can give a metal moments that are too large, or that the real one lacks, and can choose the wrong order."], "values": {"formation_energy_eV_per_atom": -0.067, "energy_above_hull_meV_per_atom": 53, "cohesive_energy_eV_per_atom": 4.79, "band_gap_eV": 0.0, "states_at_fermi_level_per_eV_per_atom": 0.54, "unenhanced_sommerfeld_coefficient_mJ_per_K2_per_mol_of_atoms": 1.28, "density_g_per_cm3": 8.46, "volume_Å3_per_atom": 10.82, "magnetic_order": "ferromagnetic", "kind_of_order_is_decided_in_this_method": true, "net_moment_μB_per_formula_unit": 11.54, "dimensions_of_bonding": 3, "is_polar": false, "nearest_neighbours_Å": {"Co–Co": 2.48, "Co–Si": 2.48}, "neighbours": {"Co1": "12 Co at 2.48 Å [cuboctahedron]", "Co2": "10 Co at 2.48 Å and 2 Si at 2.48 Å [cuboctahedron]", "Si": "12 Co at 2.48 Å [cuboctahedron]"}, "lowest_mixture_of_other_formulas": [{"formula": "Co3Si", "space_group": "Fm-3m", "share_of_atoms": 0.5, "formation_energy_eV_per_atom": -0.24, "structure_is_by_analogy": true}, {"formula": "Co", "share_of_atoms": 0.5}], "energy_above_that_mixture_meV_per_atom": 53}, "structure": {"cell": {"a": 7.021}, "sites": [["Co", "4a", 0, 0, 0], ["Co", "24d", 0, 0.25, 0.25], ["Si", "4b", 0.5, 0.5, 0.5]], "relaxed_in": "r²SCAN", "before_relaxation": {"source": "a calculated one from the Alexandria database", "space_group": "Fm-3m", "cell": {"a": 7.019}, "sites": [["Co", "4a", 0, 0, 0], ["Co", "24d", 0, 0.25, 0.25], ["Si", "4b", 0.5, 0.5, 0.5]]}}, "run_times": {"relaxation_and_ground_state": ["The learned potential PET-OMat, first guess at the structure, which DFT may not use (8 atoms): 8 s on 4 vCPUs (AMD EPYC).", "r²SCAN single point, 11 runs: from 5 s (8 atoms, 7×7×7 k-mesh, light settings) to 27 s (16 atoms, 216 k-points, spin-polarised, light settings) on 4 vCPUs (AMD EPYC), summing to 2.1 min.", "r²SCAN single point, 5 runs (16 atoms, spin-polarised): from 10 s (256 k-points, light settings) to 22 s (500 k-points) on 16 vCPUs (AMD EPYC), summing to 79 s.", "r²SCAN relaxation (8 atoms, 432 k-points, spin-polarised, 6 steps): 15 s on 4 vCPUs (AMD EPYC).", "r²SCAN relaxation, 2 runs (spin-polarised): 11 s (8 atoms, 432 k-points, 7 steps) and 25 s (16 atoms, 256 k-points, 6 steps) on 16 vCPUs (AMD EPYC).", "r²SCAN single point with band energies (8 atoms, 1,024 k-points, bands at 96 k-points, spin-polarised): 24 s on 4 vCPUs (AMD EPYC).", "Together these used 42 vCPU-minutes."]}}